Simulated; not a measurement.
{"formula": "Sr3Mn2O8", "space_group": "R-3m", "property": "surface energy and band edges", "of": {"face": "(0 1 -1 5)", "termination": "O, with 2 O at 0.12 Å beneath it as cut"}, "method": {"name": "r²SCAN+U (U = 1.7 eV on Mn) on a slab, with HSE06 for the band edges that are marked so", "program": "dft", "known_error": "Magnets with a gap are untested, and on ten faces of other crystals ionisation energies were on average 0.8 eV too low in r²SCAN and 0.4 eV off in HSE06, and up to 1.7 and 1.1 too low. No slab in those tests had a U."}, "notes": ["The slab was started in the crystal's magnetic order, and no other was tried at the face.", "The band edges are the crystal's own, and leave out the face's states in the gap.", "The moments are sizes, for each element's outermost atoms, however deep those lie. Each is within a sphere whose radius is about 0.4 of its atom's shortest bond, so a change in that bond at the face changes the value by that alone.", "In the slab's middle, the orbitals that have a U started from the crystal's own filling. Near its faces they went on from a thinner slab's, which had started from that too. The free atoms were slightly shaken. The outer ions' other fillings weren't searched, and one may lie lower.", "The slab is bare and stoichiometric. A learned potential (PET-OMat) chose its cut and starting positions, from which r²SCAN+U relaxed it, with its middle held. A reconstruction may have been missed.", "The remaining notes are on the crystal's structure and ground state.", "In our tests on oxides, the gap in r²SCAN with a U missed measured ones by 0.5 eV on average, and was about as often too wide as too narrow.", "r²SCAN+U can choose the wrong magnetic order, or give one to a crystal that really has none."], "caution": "Some of these results are doubtful; see the notes after them.", "structure": {"cell": {"a": 5.523, "c": 20.246}, "sites": [["Sr", "3a", 0, 0, 0], ["Sr", "6c", 0, 0, 0.2044], ["Mn", "6c", 0, 0, 0.4062], ["O", "6c", 0, 0, 0.3238], ["O", "18h", 0.1661, 0.8339, 0.5651]], "relaxed_in": "r²SCAN+U (U = 1.7 eV on Mn)", "starting_structure": "a guess, made by putting other elements into another crystal's structure, and relaxing or resizing it with learned potentials", "slab": {"atoms": 78, "thickness_A": 18.5, "surface_cell": {"a": 5.52, "b": 10.8, "gamma": 75.2}}}, "values": {"surface_energy_J_per_m2": 0.66, "ionisation_energy_eV": 5.94, "electron_affinity_eV": 3.71, "ionisation_energy_hse06_eV": 6.93, "electron_affinity_hse06_eV": 3.3, "gap_at_face_eV": 2.02, "filled_surface_states_above_valence_top_eV": 0.21, "tensile_surface_stress_averaged_over_directions_N_per_m": 1.1, "outer_atoms_move_out_from_slab_middle_A": {"O": 0.07}, "moment_within_spheres_of_topmost_atoms_μB": {"Mn": 1.53}, "their_moment_within_spheres_in_the_crystal_μB": {"Mn": 1.52}}, "ground_state": {"method": "r²SCAN+U", "program": "dft", "energy_above_hull_meV_per_atom": 30, "magnetic_order": "antiferromagnetic"}, "notes_on_the_results": {"notes": ["In HSE06 the crystal and the slab may have their open shells in different states, so its band edges are less sure.", "The cut breaks 20.8 Sr–O (2.42 to 2.82 Å) bonds per nm², besides 3.5 Sr–O (3.19 Å) contacts, for the two new faces together."]}, "run_times": {"this_property": ["The learned potential PET-OMat, first guess at the structure, which DFT may not use (26 atoms): 8 s on 4 vCPUs (Intel Xeon).", "The learned potential PET-OMat, screening and relaxations of candidate slabs, 4 runs: from 3.4 min (at most 96 atoms, 1 face) to 11 min (at most 200 atoms, 7 faces) on 16 vCPUs, summing to 29 min.", "r²SCAN+U relaxation in a fixed cell, 9 runs (spin-polarised): from 31 s (26 atoms, 32 k-points, 5 steps) to 5.3 min (130 atoms, 6 k-points, cell with vacuum, 7 steps) on 16 vCPUs, summing to 18 min.", "r²SCAN+U single point, 12 runs (spin-polarised): from 6 s (26 atoms, 48 k-points) to 2.7 min (130 atoms, 6 k-points, cell with vacuum) on 16 vCPUs, summing to 11 min.", "r²SCAN+U single point with band energies, 4 runs (spin-polarised): from 6 s (26 atoms, 30 k-points, bands at 1 k-point) to 11 min (130 atoms, 6 k-points, bands at 17 k-points, cell with vacuum) on 16 vCPUs (AMD EPYC), summing to 18 min.", "HSE06 single point with band energies (26 atoms, 30 k-points, bands at 6 k-points, spin-polarised): 60 s on 16 vCPUs (AMD EPYC).", "HSE06 single point, 2 runs (52 atoms, 6 k-points, spin-polarised, cell with vacuum): 55 to 63 min each on 16 vCPUs (AMD EPYC).", "HSE06 single point (78 atoms, 4 k-points, spin-polarised, cell with vacuum): 2.4 h on 32 vCPUs (AMD EPYC).", "Together these used 128 vCPU-hours.", "These runs were for 3 cuts of its faces together."]}}